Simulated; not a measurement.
{"material": "amorphous SiO₂/largely crystalline HfO₂ with an oxide layer of 75% Al and 25% Ga", "family": "dipole layers between amorphous silica and largely crystalline hafnia", "design": {"dopant": "Ga", "codopant": "Al", "share": 75}, "added_cations_1e14_per_cm2": {"Al": 5.44, "Ga": 1.81}, "method": "Learned potentials made this structure. NEP89 quenched the two films, and PET-MAD relaxed them, and then, with every mass set to 25 u, melted the middle of the stack at 5000 K, held it at 3200 K for 4.5 ps, cooled it to 1400 K in 9 ps and then to 100 K, and relaxed it. r²SCAN at 500 eV (PAW, Γ point, dipole correction) then relaxed it for up to 12 steps, towards 0.12 eV/Å. Atoms tagged 0 stayed where the potentials put them, and those tagged 2 moved as one body. The undoped stacks' and crystalline oxides' values were calculated beforehand in the DFT code, with the same PAW files. A threshold shift is the vacuum step of a blank, which is the same stack with a layer of HfO₂, less this stack's.", "check_against_measurements": "This method missed its check: for six elements, differences between mean shifts were 0.32 V off, where 0.25 was allowed and predicting no change gives 0.44. That supports a large change's direction, and not its size. The other quantities are unchecked. Measured with Al alone, in other stacks: +40 mV for each 10¹⁴/cm² (Suarez-Segovia et al., IEEE Electron Device Letters), and +0.12 V for 0.56 nm of its oxide (Zheng et al., IEEE Transactions on Electron Devices, 2022). No measured shift was compared for Ga.", "limits": "There is no silicon channel, gate metal or fixed charge, and the layer was put at the interface by hand. The potentials have no explicit long-range electrostatics. PET-MAD's energies favour large dipoles more than r²SCAN's do, so it probably exaggerates differences between layers. The slab's free faces can set its gap. The melt's height is fixed by an assumed volume for each oxide, which the added thickness mostly repeats.", "note": "This is one small glass. Its step scatters from glass to glass by 0.6 to 1.2 V, depending on the layer, so only the mean of many is a prediction. A state's shares are as the DFT code divides it among the atoms, and another division would give other shares.", "zero_of_the_shifts": "The blank only adds HfO₂ to HfO₂, which should shift nothing, yet its vacuum step lies 0.26 ± 0.05 V from that of the stack with no layer, for an unknown cause. So the zero of these shifts is unsure by about that much, and those from the blank were mostly more negative than the measured ones.", "threshold_shift_of_all_cells_V": {"mean": 0.193, "standard_error": 0.076, "cells": 128, "mean_from_the_stack_with_no_layer": 0.458}, "r2SCAN": {"vacuum_step_hafnia_less_silica_eV": -1.098, "slab_gap_eV": 4.544, "highest_filled_state_shares": {"O": 0.95, "Si": 0.0, "Hf": 0.05, "Ga": 0.0, "Al": 0.0}, "lowest_empty_state_shares": {"O": 0.4, "Si": 0.0, "Hf": 0.6, "Ga": 0.0, "Al": 0.0}, "threshold_shift_V": -0.446, "largest_force_left_eV_per_angstrom": 0.078, "dopants": {"Al": {"effective_coordination_number": 4.36, "oxygen_bond_angstrom": 1.805, "share_of_its_oxygens_on_Si": 0.48, "share_of_its_oxygens_on_Hf": 0.57}, "Ga": {"effective_coordination_number": 3.93, "oxygen_bond_angstrom": 1.854, "share_of_its_oxygens_on_Si": 0.57, "share_of_its_oxygens_on_Hf": 0.29}}, "Si_O_Si_bridges": 41, "oxygens_on_one_Si": 14, "O_O_bonds": 0}, "structure_from_the_learned_potentials": {"cell_angstrom": [10.5, 10.5, 29.0], "elements": "O Si Si Si O O O Si O O O O O O O Si O O Si Si O O Si O O Si O O Si O Si O Si O Si O O O Si O O O O O Si Si O O O Si O O O O Si O O Si O O O O O Si O Si O Si Si Si O O O O O Hf O Hf O O Hf Hf Hf Hf Hf O O O Hf O O O O Hf O Hf O O O O O O O O O O O O O Hf O Hf Hf O Hf Hf O O O O Hf Hf O O O Hf O O Hf O Hf Hf Hf O O O Hf O O O O Hf O O O Ga Al O Ga O O O O Al O Al O Al O O O O Al Al", "tags": "11101010011010101100010010001110100001111110111101101010100001010011101011112111111121212122222122121222122212212221111121112221112222112212212111111111111111111111", "positions_angstrom": [[7.791, 4.077, 14.138], [6.02, 10.094, 10.177], [3.232, 6.646, 11.133], [6.634, 8.382, 7.69], [4.409, 1.826, 15.579], [3.826, 2.789, 9.004], [7.091, 0.766, 10.528], [9.465, 2.589, 8.457], [0.504, 2.255, 7.993], [8.392, 8.854, 12.312], [2.164, 7.328, 10.038], [0.215, 10.23, 7.951], [5.683, 9.202, 11.476], [9.564, 5.928, 6.27], [4.628, 0.263, 9.659], [0.152, 10.073, 6.315], [0.839, 7.899, 15.427], [5.293, 3.886, 11.522], [8.408, 1.641, 6.02], [4.251, 2.934, 7.465], [5.741, 6.997, 7.691], [10.232, 4.191, 12.251], [5.97, 5.375, 7.612], [7.142, 5.053, 6.548], [7.303, 5.446, 11.414], [5.689, 0.572, 6.282], [8.088, 7.968, 7.146], [10.138, 7.206, 8.58], [0.55, 6.298, 15.333], [2.326, 5.437, 11.788], [5.934, 5.078, 10.616], [8.391, 1.663, 7.655], [3.528, 1.458, 9.974], [6.766, 9.087, 9.132], [2.854, 0.858, 6.328], [1.548, 0.157, 5.656], [4.211, 0.313, 5.612], [1.878, 1.098, 10.047], [0.489, 7.435, 9.988], [8.155, 1.804, 15.546], [4.648, 6.126, 10.492], [9.582, 0.502, 11.545], [0.794, 5.91, 13.806], [4.683, 4.481, 7.165], [9.875, 9.458, 11.888], [4.841, 8.791, 12.781], [6.195, 8.302, 13.852], [9.149, 2.444, 10.005], [3.076, 2.492, 6.403], [4.556, 2.847, 12.508], [0.009, 6.428, 11.166], [6.43, 4.784, 9.048], [0.006, 8.882, 10.518], [9.149, 4.119, 8.061], [7.644, 9.242, 13.7], [2.651, 0.53, 7.938], [3.745, 7.675, 12.33], [9.586, 7.378, 7.047], [9.504, 0.503, 5.622], [8.792, 3.213, 5.622], [6.974, 1.133, 5.432], [3.833, 1.812, 11.517], [6.045, 9.573, 6.777], [3.328, 3.072, 15.199], [5.433, 1.809, 7.319], [8.686, 4.574, 6.567], [8.674, 9.033, 14.928], [8.428, 1.478, 11.067], [0.74, 5.438, 12.242], [1.196, 0.878, 8.572], [8.071, 2.477, 12.295], [10.424, 8.464, 6.15], [8.426, 2.913, 19.768], [1.906, 2.498, 15.698], [1.69, 5.828, 16.429], [8.29, 6.844, 17.965], [10.134, 1.296, 21.753], [3.156, 3.501, 19.482], [4.819, 10.256, 19.15], [6.935, 5.772, 19.039], [4.72, 0.995, 17.487], [10.315, 3.783, 19.4], [9.91, 9.603, 19.217], [6.637, 9.381, 19.53], [6.634, 5.076, 23.142], [1.335, 10.382, 19.173], [4.885, 9.028, 23.506], [4.949, 2.544, 19.983], [4.885, 7.66, 22.036], [1.348, 2.586, 20.005], [3.13, 3.825, 21.556], [6.634, 6.543, 21.747], [10.137, 3.825, 21.559], [10.133, 5.074, 23.144], [3.132, 1.296, 21.75], [8.473, 1.839, 17.446], [4.881, 3.778, 23.506], [1.386, 9.024, 23.508], [3.696, 7.776, 15.392], [10.133, 6.544, 21.751], [9.913, 0.324, 17.526], [1.386, 3.777, 23.518], [1.383, 0.967, 23.568], [8.384, 0.97, 23.567], [10.001, 8.063, 17.912], [8.38, 6.222, 23.565], [6.641, 3.823, 21.558], [4.885, 0.968, 23.56], [9.739, 5.644, 18.829], [4.884, 2.409, 22.035], [6.641, 9.072, 21.553], [1.329, 1.185, 17.153], [1.383, 7.659, 22.033], [1.383, 6.221, 23.566], [8.384, 7.661, 22.034], [1.012, 6.647, 18.392], [1.711, 4.928, 19.104], [9.648, 5.848, 15.982], [6.431, 1.97, 17.974], [1.44, 7.811, 19.953], [10.134, 10.321, 23.139], [2.948, 9.216, 19.257], [10.382, 2.739, 17.703], [8.125, 0.144, 19.233], [3.136, 6.545, 21.751], [6.636, 10.324, 23.138], [10.136, 9.073, 21.552], [4.642, 4.809, 19.094], [6.555, 3.682, 19.24], [8.319, 8.051, 19.842], [1.383, 2.412, 22.042], [8.386, 2.413, 22.04], [3.133, 10.32, 23.137], [8.389, 3.779, 23.517], [7.214, 6.546, 16.125], [6.78, 8.366, 17.793], [3.133, 5.073, 23.142], [6.637, 1.295, 21.748], [4.777, 6.684, 17.24], [4.886, 6.221, 23.568], [8.387, 9.027, 23.509], [5.756, 8.038, 16.03], [3.133, 9.072, 21.551], [7.845, 3.961, 17.341], [2.456, 7.94, 17.714], [8.425, 4.373, 12.355], [3.46, 6.11, 16.204], [0.333, 9.361, 13.144], [8.02, 4.876, 15.753], [1.179, 10.24, 15.679], [3.862, 4.467, 15.829], [5.696, 2.161, 13.478], [3.432, 3.309, 13.575], [2.37, 8.88, 16.126], [5.576, 10.113, 16.059], [7.474, 2.191, 13.968], [4.245, 10.034, 13.579], [5.283, 6.397, 18.88], [4.878, 7.779, 19.875], [3.072, 10.211, 17.219], [7.028, 0.249, 13.766], [3.106, 2.13, 18.017], [10.432, 9.306, 14.822], [5.295, 0.601, 14.49]]}, "structure_after_r2SCAN": {"cell_angstrom": [10.5, 10.5, 29.0], "elements": "O Si Si Si O O O Si O O O O O O O Si O O Si Si O O Si O O Si O O Si O Si O Si O Si O O O Si O O O O O Si Si O O O Si O O O O Si O O Si O O O O O Si O Si O Si Si Si O O O O O Hf O Hf O O Hf Hf Hf Hf Hf O O O Hf O O O O Hf O Hf O O O O O O O O O O O O O Hf O Hf Hf O Hf Hf O O O O Hf Hf O O O Hf O O Hf O Hf Hf Hf O O O Hf O O O O Hf O O O Ga Al O Ga O O O O Al O Al O Al O O O O Al Al", "tags": "11101010011010101100010010001110100001111110111101101010100001010011101011112111111121212122222122121222122212212221111121112221112222112212212111111111111111111111", "positions_angstrom": [[7.606, 4.14, 14.063], [5.988, 10.103, 10.133], [3.126, 6.676, 11.031], [6.634, 8.382, 7.69], [4.07, 1.822, 15.43], [3.826, 2.789, 9.004], [7.058, 0.768, 10.5], [9.465, 2.589, 8.457], [0.504, 2.255, 7.993], [8.2, 8.884, 12.206], [2.075, 7.447, 9.992], [0.215, 10.23, 7.951], [5.547, 9.224, 11.404], [9.564, 5.928, 6.27], [4.621, 0.246, 9.535], [0.152, 10.073, 6.315], [0.604, 7.867, 15.402], [5.134, 3.962, 11.482], [8.408, 1.641, 6.02], [4.251, 2.934, 7.465], [5.741, 6.997, 7.691], [10.081, 4.298, 12.144], [5.97, 5.375, 7.612], [7.142, 5.053, 6.548], [7.145, 5.538, 11.413], [5.689, 0.572, 6.282], [8.088, 7.968, 7.146], [10.138, 7.206, 8.58], [0.402, 6.256, 15.227], [2.206, 5.446, 11.621], [5.822, 5.127, 10.575], [8.391, 1.663, 7.655], [3.527, 1.421, 9.912], [6.766, 9.087, 9.132], [2.854, 0.858, 6.328], [1.548, 0.157, 5.656], [4.211, 0.313, 5.612], [1.874, 1.086, 10.041], [0.413, 7.553, 9.98], [7.886, 1.853, 15.468], [4.533, 6.158, 10.364], [9.454, 0.55, 11.74], [0.818, 5.896, 13.73], [4.683, 4.481, 7.165], [9.715, 9.461, 11.859], [4.68, 8.823, 12.691], [6.007, 8.337, 13.758], [9.184, 2.373, 10.002], [3.076, 2.492, 6.403], [4.414, 2.878, 12.427], [-0.07, 6.602, 11.2], [6.43, 4.784, 9.048], [-0.147, 9.005, 10.442], [9.149, 4.119, 8.061], [7.442, 9.294, 13.586], [2.651, 0.53, 7.938], [3.631, 7.666, 12.251], [9.586, 7.378, 7.047], [9.504, 0.503, 5.622], [8.792, 3.213, 5.622], [6.974, 1.133, 5.432], [3.897, 1.732, 11.443], [6.045, 9.573, 6.777], [3.031, 3.081, 15.008], [5.433, 1.809, 7.319], [8.686, 4.574, 6.567], [8.451, 9.076, 14.823], [8.367, 1.504, 11.078], [0.647, 5.497, 12.159], [1.196, 0.878, 8.572], [7.91, 2.561, 12.218], [10.424, 8.464, 6.15], [8.087, 2.981, 19.637], [1.59, 2.555, 15.511], [1.514, 5.82, 16.36], [7.966, 6.931, 17.926], [9.783, 1.399, 21.601], [2.804, 3.579, 19.33], [4.518, 10.356, 19.033], [6.585, 5.848, 18.952], [4.406, 1.08, 17.358], [9.979, 3.868, 19.253], [9.644, 9.668, 19.075], [6.331, 9.506, 19.39], [6.283, 5.178, 22.989], [1.046, 10.465, 19.028], [4.534, 9.13, 23.354], [4.597, 2.628, 19.827], [4.534, 7.762, 21.883], [1.006, 2.664, 19.855], [2.778, 3.927, 21.403], [6.282, 6.645, 21.595], [9.786, 3.927, 21.406], [9.782, 5.176, 22.992], [2.78, 1.398, 21.598], [8.174, 1.885, 17.369], [4.53, 3.88, 23.354], [1.035, 9.126, 23.355], [3.455, 7.817, 15.265], [9.782, 6.646, 21.599], [9.635, 0.38, 17.39], [1.035, 3.879, 23.366], [1.032, 1.069, 23.416], [8.032, 1.073, 23.415], [9.68, 8.137, 17.77], [8.029, 6.324, 23.413], [6.29, 3.925, 21.406], [4.534, 1.071, 23.408], [9.423, 5.736, 18.708], [4.533, 2.512, 21.882], [6.29, 9.175, 21.4], [1.03, 1.248, 16.986], [1.032, 7.761, 21.88], [1.031, 6.323, 23.413], [8.033, 7.763, 21.881], [0.708, 6.727, 18.232], [1.355, 5.02, 19.008], [9.495, 5.774, 15.794], [6.112, 2.056, 17.835], [1.062, 7.922, 19.794], [9.783, 10.423, 22.986], [2.661, 9.286, 19.126], [10.071, 2.805, 17.569], [7.835, 0.232, 19.075], [2.784, 6.647, 21.599], [6.285, 10.426, 22.985], [9.785, 9.175, 21.399], [4.28, 4.89, 18.932], [6.219, 3.768, 19.096], [7.988, 8.146, 19.718], [1.032, 2.514, 21.89], [8.035, 2.516, 21.888], [2.782, 10.422, 22.985], [8.038, 3.881, 23.364], [7.041, 6.642, 16.032], [6.44, 8.436, 17.698], [2.782, 5.175, 22.99], [6.286, 1.397, 21.595], [4.57, 6.674, 17.057], [4.534, 6.323, 23.416], [8.036, 9.129, 23.356], [5.524, 8.094, 15.91], [2.782, 9.174, 21.398], [7.556, 4.042, 17.257], [2.226, 7.977, 17.616], [8.281, 4.453, 12.32], [3.252, 6.116, 16.027], [0.163, 9.18, 13.088], [7.818, 4.942, 15.677], [0.926, 10.241, 15.563], [3.617, 4.478, 15.593], [5.515, 2.26, 13.476], [3.167, 3.268, 13.379], [2.141, 8.902, 16.022], [5.332, 10.178, 15.958], [7.28, 2.271, 13.89], [4.06, 10.065, 13.465], [4.942, 6.47, 18.742], [4.505, 7.856, 19.717], [2.799, 10.258, 17.104], [6.82, 0.297, 13.647], [2.78, 2.212, 17.85], [10.207, 9.254, 14.751], [5.081, 0.646, 14.396]]}, "run_times": ["melt and quench of 2 cells with the learned potential PET-MAD, 64 runs (164 atoms): 2,020 to 6,448 s each on 4 vCPUs (AMD EPYC, Intel Xeon).", "r²SCAN relaxation, 128 runs (164 atoms): 102 to 666 s each on 16 vCPUs (AMD EPYC, Intel Xeon).", "HSE06 single point, 4 runs (164 atoms): 408 to 1,128 s each on 16 vCPUs (AMD EPYC, Intel Xeon)."]}